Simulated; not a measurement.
{"formula": "CsLa3CBr6", "space_group": "C2/m", "property": "refractive index and optical absorption", "method": {"name": "r²SCAN+rVV10 by independent particles, moved to HSE06's gap, without excitons, local fields, phonons or spin–orbit coupling", "program": "dft", "known_error": "In our tests on 54 crystals with direct gaps over 1.2 eV, it missed the refractive index measured below the gap by 3% on average, while Abbe numbers were about a quarter too high, and absorption near the edge was often only half the measured."}, "notes": ["Local fields, which are strong in a molecule or a molecular ion, would lower the index most along its bonds, and can halve the birefringence. r²SCAN+rVV10 misplaces the f levels of La, so the transitions from or to them are unreliable.", "Coordinates of k are in the reciprocal axes of the conventional cell."], "caution": "Some of these results are doubtful; see the notes after them.", "structure": {"cell": {"a": 9.012, "b": 17.815, "c": 9.14, "beta": 91.8}, "sites": [["Cs", "4g", 0, 0.1573, 0], ["La", "4h", 0, 0.3275, 0.5], ["La", "4i", 0.2317, 0, 0.5791], ["La", "4i", 0.4147, 0, 0.2314], ["C", "4h", 0, 0.46, 0.5], ["Br", "4i", 0.0869, 0, 0.2777], ["Br", "4i", 0.2842, 0, 0.9057], ["Br", "8j", 0.1117, 0.3338, 0.8193], ["Br", "8j", 0.1829, 0.1668, 0.6075]], "relaxed_in": "r²SCAN+rVV10", "starting_structure": "a guess, made by putting other elements into another crystal's structure, and relaxing or resizing it with learned potentials"}, "values": {"refractive_index_at_long_wavelengths": 2.56, "electronic_permittivity": 6.53, "refractive_index_at_589_nm": 2.02, "refractive_index_at_589_nm_by_polarisation": {"at 30° from c": 1.73, "at 29° from a": 1.78, "along b": 2.46}, "birefringence_at_long_wavelengths": 0.544, "birefringence_at_589_nm": 0.734, "abbe_number": null, "onset_of_direct_absorption_at_1_per_μm_eV": 1.05, "onset_above_band_gap_eV": 0.18, "onset_of_direct_absorption_at_10_per_μm_eV": 1.16, "direct_absorption_at_589_nm_per_μm": 2.2, "efficiency_of_an_ideal_solar_cell_0.5_μm_thick_by_direct_absorption_percent": 24.2}, "ground_state": {"method": "r²SCAN+rVV10", "program": "dft", "energy_above_hull_meV_per_atom": 0, "magnetic_order": "none"}, "notes_on_the_results": {"notes": ["Every transition is moved up by 0.41 eV, which makes the least direct gap 0.98 eV, as in HSE06. The band gap in HSE06 is 0.87 eV, and without phonons nothing is absorbed between the two.", "The transition across r²SCAN+rVV10's least direct gap, at the zone-boundary point k = (0.5, 0.5, −0.5), is weak: its Kane energy 2|p|²/m is 0.03 eV, as a mean over polarisations. No transition at that point up to 3.0 eV higher has a mean Kane energy of 1 eV.", "Some polarisation reaches 1 per μm at 1.04 eV, and at 1.17 eV all of them do, a spread of 0.12 eV. The first polarisation lies at 25° from a and the last along b, 90° apart.", "Up to 8 eV, the mean ε₂, smoothed by 0.1 eV, has peaks of 9.1 at 1.3 eV, 1.8 at 2.5 eV, 6.2 at 3.0 eV and 2.2 at 4.3 eV.", "Light of 589 nm lies above the direct gap, so the index there is the real part of a complex one, which we haven't tested and which can change fast with the wavelength. The mean index rises by 0.5541 from 656 to 486 nm, for an Abbe number of 1.8, which doesn't count, since the crystal absorbs at or near those wavelengths.", "Sunlight (AM1.5G) offers 52.1 mA/cm² above the band gap of 0.87 eV, of which a film 500 nm thick on a mirror, with no reflection at its front, absorbs 45.1 by direct transitions. With only the radiative loss of a perfect absorber with that gap, a film's efficiency would be 24.2%.", "The onsets share the error of HSE06's gap. In our tests on 27 semiconductors to which it gave under 1 eV, HSE06 missed the measured gap by 0.2 eV on average.", "The remaining notes are on the crystal's structure and ground state.", "The crystal's relaxation began in space group P-1 with 22 atoms in the primitive cell, and ended within 0.03 Å of the higher symmetry of space group C2/m.", "In r²SCAN+rVV10, a gap as narrow as this crystal's is often half the real one, or less."]}, "run_times": {"this_property": ["HSE06 single point with band energies (22 atoms, 20 k-points, bands at 4 k-points): 46 s on 32 vCPUs (Intel Xeon).", "r²SCAN+rVV10 single point with independent-particle optics (22 atoms, 48 k-points, 24-point k-mesh for the optics, 286 bands, k·p interpolation between the k-points): 1.9 min on 16 vCPUs (Intel Xeon).", "r²SCAN+rVV10 single point with independent-particle optics (22 atoms, 48 k-points, 1 k-point for the optics, 108 empty bands): 42 s on 16 vCPUs (Intel Xeon).", "Together these used 66 vCPU-minutes."]}}